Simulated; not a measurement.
{"formula": "Ca2Zn2Sn3", "space_group": "Cmcm", "property": "Bader charges", "method": {"name": "r²SCAN, with Bader's analysis of the density", "program": "our DFT code", "known_error": "In our tests on over 100 crystals, our DFT code's and VASP's mean charges of an element differed by 0.01 e in the median, and by about 0.3 e at most, in perchlorates, where our DFT code's match a calculation with all the electrons."}, "notes": ["Sites are numbered by element in the order of the structure's list, and are given only where an element's atoms differ by 0.05 e or more.", "A Bader charge is not an oxidation state: in a salt it's usually smaller, and in an alloy it also counts how the atoms share the space.", "Our own script averages the atoms' charges, and gives any maximum of the density on a bond between two like atoms of a non-metal or metalloid to those atoms.", "Electrons between the atoms, as in an electride, count as an atom's unless the density has a maximum there.", "The values leave out spin–orbit coupling.", "The remaining notes are on the crystal's structure and ground state.", "r²SCAN puts grey tin, the reference for Sn, about 0.1 eV per atom too far below white tin, the metal (against the real difference in Mehl et al., arXiv:2010.07168). So a metal's formation energy can be about 0.1 eV too high for each Sn atom, as our fit to measured intermetallics also finds, with a wide scatter. That changes its energy above the hull only where elemental Sn is a competing phase."], "structure": {"cell": {"a": 4.82, "b": 20.297, "c": 7.121}, "sites": [["Ca", "4c", 0, 0.0427, 0.25], ["Ca", "4c", 0, 0.8435, 0.25], ["Zn", "8f", 0, 0.3043, 0.5632], ["Sn", "4c", 0, 0.2223, 0.25], ["Sn", "8f", 0, 0.4313, 0.0513]], "relaxed_in": "r²SCAN", "starting_structure": "a guess, made by putting other elements into a known structure and scaling its cell"}, "values": {"mean_charges_e": {"Ca": 1.37, "Zn": -0.09, "Sn": -0.85}, "charges_of_unlike_sites_e": {"Sn1": -0.62, "Sn2": -0.97}, "mean_basin_volumes_Å3": {"Ca": 15.6, "Zn": 19.0, "Sn": 35.0}}, "ground_state": {"method": "r²SCAN", "program": "our DFT code", "energy_above_hull_meV_per_atom": 81, "magnetic_order": "none"}, "run_times": {"this_property": ["Our DFT code, r²SCAN single point with Bader charges (14 atoms, 288 k-points): 18 s on 16 vCPUs (AMD EPYC)."]}}